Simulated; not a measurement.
{"formula": "NaPaNp2O8", "space_group": "C2", "property": "relaxed structure and formation energy", "method": {"name": "r²SCAN", "program": "dft", "known_error": "On compounds of Pa to Cm in our tests, with or without rVV10, it missed over 50 measured formation enthalpies by 0.07 to 0.08 eV per atom and 147 volumes by 2.2% on average."}, "notes": ["A learned potential took the relaxation's first steps, and DFT finished it. No distortion of lower symmetry was looked for, except any that an order of spins or orbitals brings, so the crystal may be unstable against one.", "The values with spin–orbit coupling rest on a further run, with no atom moved and the spins started along c. All the others leave it out. With Pa to Cm we haven't tested the coupling's effect on the formation energy against measurement, and it can differ much between functionals and between programs.", "The hull is built from a list of measured and predicted phases of these elements, in the same method. Most of those were relaxed by a learned potential and then loosely by DFT, which in a few left the potential's cell as it was.", "In our tests the cohesive energies of Th to Cm missed by up to 1 eV per atom.", "A label such as Np1 counts that element's sites, in the structure's order.", "The formation energy is relative to bcc Na, tetragonal Pa, α-Np and O₂ molecules.", "Our list of phases has no other structure of this formula, so none was compared.", "Few compounds of Pa have been made, so a missing competing phase is likelier than usual.", "A partly filled 5f shell has several states in r²SCAN, and a calculation can end in one that is up to 0.1 eV per atom above the lowest, with another gap and another ranking of the magnetic orders. An order of the 5f electrons can distort a crystal far more here than it really does: in our tests it strained a cubic one by 3.5%.", "The moments on neptunium are the spins alone, without the orbital moment, which opposes the spin and is usually as large or larger. The real moments on neptunium, and their order, may be quite different, or they may vanish.", "Protactinium and neptunium have no stable isotopes, so this crystal is radioactive.", "With spin–orbit coupling a gap in r²SCAN is usually too narrow, so it needn't be nearer the real one than the gap without.", "r²SCAN can choose the wrong magnetic order, or give one to a crystal that really has none."], "caution": "Some of these results are doubtful; see the notes after them.", "values": {"formation_energy_eV_per_atom": -3.323, "energy_above_hull_meV_per_atom": 41, "cohesive_energy_eV_per_atom": 6.56, "band_gap_eV": 1.13, "gap_is_direct": false, "least_direct_gap_eV": 1.18, "density_g_per_cm3": 9.2, "volume_Å3_per_atom": 12.88, "magnetic_order": "ferrimagnetic", "kind_of_order_is_decided_in_this_method": true, "net_moment_μB_per_formula_unit": 0.0, "formation_energy_with_spin_orbit_eV_per_atom": -3.349, "band_gap_with_spin_orbit_eV": 0.97, "dimensions_of_bonding": 3, "is_polar": true, "nearest_neighbours_Å": {"Np–O": 2.0, "Pa–O": 2.15, "Na–O": 2.35}, "neighbours": {"Na": "8 O (2 at 2.35, 2 at 2.38 and 4 at 2.49 Å) [NaO₈ cube]", "Pa": "8 O at 2.15 to 2.46 Å [distorted PaO₈ cube]", "Np1": "8 O at 2.05 to 2.56 Å [distorted NpO₈ cube]", "Np2": "8 O (2 at 2.00 and 6 at 2.30 to 2.53 Å, the nearest two 178° apart) [distorted NpO₈ cube]", "O1 and O2": "2 Np (1 at 2.00 to 2.05 and 1 at 2.53 to 2.56 Å), 1 Pa at 2.36 to 2.46 Å and 1 Na at 2.38 to 2.49 Å", "O3 and O4": "1 Pa at 2.15 to 2.24 Å, 2 Np at 2.18 to 2.43 Å and 1 Na at 2.35 to 2.49 Å"}, "shortest_distances_of_other_pairs_Å": {"Na–Pa": 3.64, "Na–Np": 3.65, "Pa–Np": 3.65, "Np–Np": 3.76}, "lowest_mixture_of_other_formulas": [{"formula": "NaPa3O8", "space_group": "C2/m", "share_of_atoms": 0.333, "formation_energy_eV_per_atom": -3.708, "structure_is_from": "our own calculations"}, {"formula": "Na2Np2O7", "space_group": "C2/m", "share_of_atoms": 0.306, "formation_energy_eV_per_atom": -2.841, "structure_is_by_analogy": true}, {"formula": "Np2O5", "space_group": "C2/c", "share_of_atoms": 0.194, "formation_energy_eV_per_atom": -3.315, "structure_is_from": "the Materials Project"}, {"formula": "NpO2", "space_group": "Fm-3m", "share_of_atoms": 0.167, "formation_energy_eV_per_atom": -3.689, "structure_is_from": "the Materials Project"}], "energy_above_that_mixture_meV_per_atom": 41}, "structure": {"cell": {"a": 7.295, "b": 7.961, "c": 6.22, "beta": 121.14}, "sites": [["Na", "2a", 0, 0, 0], ["Pa", "2b", 0, 0.7613, 0.5], ["Np", "2a", 0, 0.5114, 0], ["Np", "2b", 0, 0.2456, 0.5], ["O", "4c", 0.1021, 0.5163, 0.7486], ["O", "4c", 0.106, 0.2422, 0.2617], ["O", "4c", 0.1322, 0.7616, 0.2603], ["O", "4c", 0.158, 0.9923, 0.7278]], "relaxed_in": "r²SCAN", "before_relaxation": {"source": "a calculated one from the Alexandria database", "space_group": "I-4m2", "cell": {"a": 5.342, "c": 10.601}, "sites": [["Na", "2a", 0, 0, 0], ["Pa", "2c", 0, 0.5, 0.25], ["Np", "2b", 0, 0, 0.5], ["Np", "2d", 0, 0.5, 0.75], ["O", "16j", 0.2366, 0.2397, 0.6295]]}}, "notes_on_the_results": {"notes": ["The crystal's relaxation began in space group I-4m2 with 12 atoms in the primitive cell, and didn't keep that symmetry.", "Through its 8 O, Na shares edges with 4 Pa and 8 Np. Through its 8 O, Pa shares edges with 4 Na and 8 Np. Through its 8 O, each Np shares edges with 4 Na, 4 Pa and 4 Np.", "Against the structure on which the magnetic orders were first compared, the lowest one's relaxation strains the crystal by up to 5.7% and shifts atoms by up to 0.28 Å.", "The band gap runs from the top of the valence bands at the zone-boundary point k = (0, 0, 0.5) in the spin of the negative moments to the bottom of the conduction bands at Γ in the other. The least direct gap within one spin lies at the zone-boundary point k = (0, 0, 0.5). r²SCAN puts the filled 5f levels of neptunium too high and the empty ones too low, so the real gap may be much wider than r²SCAN's, as it was by 1.5 to 2 eV in our tests of three dioxides. Here k is in the reciprocal axes of the conventional cell.", "Spin–orbit coupling changes the gap by at most a third, and on average narrows the direct gaps by under a third of the least one, so the bands are taken not to be inverted by it."]}, "run_times": {"relaxation_and_ground_state": ["The learned potential PET-OMat, first guess at the structure, which DFT may not use (12 atoms): 11 s on 4 vCPUs (AMD EPYC).", "r²SCAN single point, 5 runs (12 atoms): from 26 s (200 k-points, light settings) to 2.6 min (200 k-points, spin-polarised, light settings) on 4 vCPUs (Intel Xeon), summing to 8.6 min.", "r²SCAN single point, 22 runs (spin-polarised): from 29 s (12 atoms, 75 k-points) to 9.7 min (24 atoms, 128 k-points, light settings) on 16 vCPUs, summing to 61 min.", "r²SCAN relaxation, 7 runs (spin-polarised): from 43 s (12 atoms, 600 k-points, 2 steps) to 11 min (24 atoms, 60 k-points, 15 steps) on 16 vCPUs, summing to 40 min.", "r²SCAN single point with band energies, 2 runs (12 atoms, 294 k-points, spin-polarised): 32 s (bands at 36 k-points) and 35 s (bands at 130 k-points) on 16 vCPUs (AMD EPYC).", "r²SCAN single point with band energies (12 atoms, 40 k-points, bands at 15 k-points, spin-polarised): 64 s on 4 vCPUs (Intel Xeon).", "r²SCAN+SOC single point with band energies, 2 runs (12 atoms, 40 k-points): 37 s (bands at 15 k-points) and 4.7 min (with a search for the band edges over many further k-points) on 16 vCPUs.", "Together these used 29 vCPU-hours."]}}